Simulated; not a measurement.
{"formula": "AgHf2(PO4)3", "space_group": "R-3c", "property": "dielectric response", "method": {"name": "r²SCAN perturbation theory, at 0 K", "program": "dft", "known_error": "In our tests against measurements, in r²SCAN, electronic permittivities under 5, in transition metals' compounds, were typically 10% off (4 crystals), and static ones under 20 were 4% off (85, mostly measured at room temperature)."}, "notes": ["The indices and the reflectance, at normal incidence, hold well below the gap and above the vibrations, and the polarisability is by Clausius and Mossotti's relation. A single permittivity is a mean over directions, and the single index and the reflectance follow from the mean electronic permittivity. The principal indices are listed lowest first, and the birefringence is their spread.", "Tensors have x along a and y in the plane of a and b, and a Born tensor is that of the atom at its site's listed position, with a row for each direction of the field. An element's sites are numbered in the structure's order.", "The listed frequencies are harmonic, at Γ and transverse, with each degenerate set given once. Stability away from Γ wasn't calculated.", "The values leave out spin–orbit coupling.", "The remaining notes are on the crystal's structure and ground state.", "r²SCAN puts Cu's and Ag's filled d levels too high, so such a compound's gap is typically 0.8 to 1.5 eV too narrow, and can close."], "caution": "Some of these results are doubtful; see the notes after them.", "structure": {"cell": {"a": 8.83, "c": 22.731}, "sites": [["Ag", "6b", 0, 0, 0], ["Hf", "12c", 0, 0, 0.1451], ["P", "18e", 0.2895, 0, 0.25], ["O", "36f", 0.0177, 0.2, 0.195], ["O", "36f", 0.0247, 0.195, 0.9121]], "relaxed_in": "r²SCAN", "starting_structure": "a calculated one from the Materials Cloud three-dimensional crystals database, as copied in the data set Massive Atomic Diversity"}, "values": {"static_permittivity": 12.1, "electronic_permittivity": 2.94, "ionic_permittivity": 9.13, "refractive_index": 1.72, "principal_refractive_indices": [1.704, 1.704, 1.739], "birefringence": 0.036, "reflectance_below_the_gap": 0.069, "electronic_polarisability_Å3_per_formula_unit": 24.0, "static_permittivity_tensor": [[13.6, 0, 0], [0, 13.6, 0], [0, 0, 9.1]], "electronic_permittivity_tensor": [[2.9, 0, 0], [0, 2.9, 0], [0, 0, 3.02]], "born_charges_e": [{"site": "Ag", "mean": 1.37, "tensor": [[1.21, 0.04, 0], [-0.04, 1.21, 0], [0, 0, 1.7]]}, {"site": "Hf", "mean": 5.49, "tensor": [[5.32, -0.07, 0], [0.07, 5.32, 0], [0, 0, 5.83]]}, {"site": "P", "mean": 4.27, "tensor": [[4.66, 0, 0], [0, 4.28, -0.21], [0, -0.55, 3.87]]}, {"site": "O1", "mean": -2.06, "tensor": [[-1.51, 0.68, 0.68], [0.68, -2.27, -1.17], [0.65, -1.2, -2.39]]}, {"site": "O2", "mean": -2.14, "tensor": [[-1.44, 0.85, 0.3], [0.9, -3.19, -0.64], [0.36, -0.73, -1.77]]}], "infrared_active_frequencies_cm-1": [18, 25, 92, 113, 126, 128, 153, 190, 213, 217, 234, 282, 298, 299, 379, 410, 546, 548, 562, 632, 642, 1012, 1020, 1031, 1044, 1067, 1195], "permittivity_that_each_adds": [1.12, 2.54, 0.0, 0.02, 0.0, 0.23, 0.61, 0.29, 0.66, 0.34, 0.15, 1.3, 0.0, 0.75, 0.09, 0.0, 0.03, 0.0, 0.01, 0.07, 0.0, 0.6, 0.01, 0.19, 0.04, 0.02, 0.05], "other_optical_frequencies_cm-1": [62, 71, 91, 101, 103, 123, 125, 145, 159, 181, 189, 195, 205, 214, 219, 275, 285, 285, 315, 372, 403, 420, 422, 428, 434, 434, 552, 560, 573, 574, 577, 631, 656, 1011, 1024, 1044, 1045, 1054, 1059, 1066, 1088, 1209, 1219], "highest_polar_longitudinal_frequency_cm-1": 1249}, "ground_state": {"method": "r²SCAN", "program": "dft", "energy_above_hull_meV_per_atom": 0, "magnetic_order": "none"}, "notes_on_the_results": {"notes": ["Of the 9.13 that the ions add to the mean permittivity, 2.54 comes from the vibration at 25 cm⁻¹ (kinetic energy 89% Ag), 1.30 from that at 282 cm⁻¹ (75% O and 18% Hf) and 1.12 from that at 18 cm⁻¹ (95% Ag). The polar vibrations' mean frequency, weighted by what each adds and taken over inverse squares, is 35 cm⁻¹.", "The lowest optical vibration's kinetic energy is 95% Ag, and the highest one's 66% O and 34% P.", "The lowest frequency is too near zero to tell whether the crystal would distort, since for such a vibration a real one under 20 cm⁻¹ can't be told from an imaginary one.", "The structure's symmetry forbids piezoelectricity."]}, "run_times": {"this_property": ["r²SCAN DFPT Γ-point phonons, permittivity and Born charges with their ground state (36 atoms, 25 k-points, further k-points of its own for the field's response): 2.9 min on 16 vCPUs (Intel Xeon)."]}}